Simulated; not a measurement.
{"formula": "C20H18N2O8", "space_group": "P-1", "property": "refractive index and optical absorption", "method": {"name": "r²SCAN+rVV10 by independent particles, moved to HSE06's gap, without excitons, local fields, phonons or spin–orbit coupling", "program": "dft", "known_error": "In our tests on three crystals of molecules or rare-gas atoms the refractive index was 6 to 9% too high, partly because their relaxed cells are denser than the measured ones."}, "notes": ["Local fields, which are strong in a molecule or a molecular ion, would lower the index most along its bonds, and can halve the birefringence, though they hardly changed a carbonate's.", "The onsets rest on HSE06's gap, which is too narrow in such crystals, and leave out excitons, which lower a real edge and so take back much of that error, or reverse it. In our two tests, that gap lay 0.3 and 0.4 eV above the measured edge of absorption.", "Coordinates of k are in the reciprocal axes of the conventional cell.", "The remaining notes are on the crystal's structure and ground state.", "In a crystal of molecules, the gap in r²SCAN+rVV10 was typically 35 to 45% narrower than by G₀W₀ in our tests."], "values": {"refractive_index_at_long_wavelengths": 1.81, "electronic_permittivity": 3.29, "refractive_index_at_589_nm": 1.89, "refractive_index_at_589_nm_by_polarisation": {"at 64° from a": 1.49, "at 26° from a": 1.83, "at 29° from c": 2.27}, "birefringence_at_long_wavelengths": 0.646, "birefringence_at_589_nm": 0.774, "abbe_number": 13, "onset_of_direct_absorption_at_1_per_μm_eV": 3.42, "onset_above_band_gap_eV": 0.06, "onset_of_direct_absorption_at_10_per_μm_eV": 3.65, "direct_absorption_at_589_nm_per_μm": 0, "efficiency_of_an_ideal_solar_cell_0.5_μm_thick_by_direct_absorption_percent": 1.6}, "structure": {"cell": {"a": 5.629, "b": 8.64, "c": 10.694, "alpha": 112.32, "beta": 99.69, "gamma": 106.66}, "sites": [["C", "2i", 0.0231, 0.2286, 0.2615], ["C", "2i", 0.0373, 0.3618, 0.1006], ["C", "2i", 0.0413, 0.5225, 0.9515], ["C", "2i", 0.0487, 0.6621, 0.79], ["C", "2i", 0.1979, 0.2726, 0.0474], ["C", "2i", 0.2625, 0.1647, 0.1023], ["C", "2i", 0.3373, 0.7065, 0.4803], ["C", "2i", 0.4101, 0.2192, 0.6829], ["C", "2i", 0.4555, 0.8733, 0.2548], ["C", "2i", 0.4608, 0.2894, 0.5934], ["H", "2i", 0.0376, 0.7932, 0.6539], ["H", "2i", 0.1764, 0.4702, 0.9057], ["H", "2i", 0.1693, 0.5951, 0.7426], ["H", "2i", 0.2191, 0.0566, 0.2433], ["H", "2i", 0.2086, 0.8415, 0.3948], ["H", "2i", 0.2692, 0.2801, 0.9613], ["H", "2i", 0.2436, 0.2297, 0.7191], ["H", "2i", 0.3811, 0.0894, 0.0651], ["H", "2i", 0.3373, 0.3554, 0.5662], ["O", "2i", 0.1682, 0.7802, 0.46], ["O", "2i", 0.2711, 0.9127, 0.2989], ["O", "2i", 0.3322, 0.636, 0.5601], ["O", "2i", 0.4706, 0.0917, 0.8377], ["N", "2i", 0.1734, 0.1446, 0.2062]], "relaxed_in": "r²SCAN+rVV10", "starting_structure": "a measured one from the Crystallography Open Database"}, "ground_state": {"method": "r²SCAN+rVV10", "program": "dft", "energy_above_hull_meV_per_atom": 225, "magnetic_order": "none"}, "notes_on_the_results": {"notes": ["Every transition is moved up by 1.00 eV, which makes the least direct gap 3.36 eV, as in HSE06. That is also its band gap, to within 0.02 eV.", "The transition across r²SCAN+rVV10's least direct gap, at the zone-boundary point k = (0, 0.5, −0.5), is forbidden or nearly so: its Kane energy 2|p|²/m is under 0.01 eV. The first transition at that point whose mean Kane energy is 1 eV or more lies 1.80 eV higher.", "Some polarisation reaches 1 per μm at 3.39 eV, and at 4.07 eV all of them do, a spread of 0.68 eV. The first polarisation lies at 25° from b and the last at 60° from b, 84° apart.", "Up to 10 eV, the mean ε₂, smoothed by 0.1 eV, has 5 peaks, of which the lowest in energy and the most prominent are 4.3 at 3.9 eV, 2.9 at 5.1 eV, 2.8 at 5.6 eV and 1.9 at 8.4 eV.", "The remaining notes are on the crystal's structure and ground state.", "Its volume ends 5% smaller than in the measured structure from which it began. The calculation leaves out thermal and zero-point expansion."]}, "run_times": {"this_property": ["HSE06 single point with band energies (48 atoms, 24 k-points, bands at 5 k-points): 17 s on 32 vCPUs (Intel Xeon).", "r²SCAN+rVV10 single point with independent-particle optics (48 atoms, 48 k-points, 24-point k-mesh for the optics, 189 bands, k·p interpolation between the k-points): 46 s on 16 vCPUs (Intel Xeon).", "r²SCAN+rVV10 single point with independent-particle optics (48 atoms, 48 k-points, 1 k-point for the optics, 62 empty bands): 28 s on 16 vCPUs (Intel Xeon).", "Together these used 29 vCPU-minutes."]}}